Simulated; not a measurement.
{"formula": "Cs2NaCoO4", "space_group": "P2_1/m", "property": "orbital make-up of the electronic states", "method": {"name": "r²SCAN+U (U = 2.3 eV on Co), with Löwdin's projections of the states", "program": "our DFT code", "known_error": "In our tests on eleven compounds of Cr to Ni, VASP's U, which acts on other orbitals than our DFT code's, gave the d states 1 to 9 points more of the valence edge, in one made the lowest empty state another band's, and moved the d states' centre up by up to 0.4 eV and the anion's p down by up to 0.6 in the five where those were compared, while another choice of orbitals often changes a share by 10 to 60% of itself."}, "notes": ["Our DFT code projects the states on free atoms' orbitals, made orthogonal by Löwdin's method, and our own script averages over energy, so counts and shares are approximate.", "A shell's centre is the mean energy of the middle 80% of its filled states, over all its element's atoms, and its marks are the means around their 10% and 90% points. Its count includes its share of the bonds, so a formally empty shell has one too.", "What a shell has below the lowest energy that is counted, as in the 2s bands of N, O and F, is left out, so its count can be short.", "Energies are from the valence-band top, and states are counted down to −12 eV, or −17 for Cs 5p. A shell may have gaps between its marks, so its centre is a mean and needn't be a level. Weight in a distant band can pull a mark far out, and the centre too.", "The U lowers the filled states of the shell that it acts on and raises the empty ones, so these figures depend on its size.", "The shares of the highest filled and the lowest empty state are means over any states that are degenerate with them. Those within 0.3 eV can differ, since a flatter band nearby can outweigh that state.", "The rest of the states lies in shells that aren't named, such as most elements' outer s, or in no orbital, as between the atoms. Most metals' empty p shells aren't projected on, so their neighbours' counts and shares take in part of that weight.", "The empty d shell of Cs isn't projected on, so the other atoms' shares take in part of that weight.", "These states are calculated without spin–orbit coupling, which would split Cs 5p.", "The remaining notes are on the crystal's structure and ground state.", "In a compound of low-spin Fe, Co or Ni without moments, the gap in r²SCAN+U can be too wide as well as too narrow."], "values": {"filled_shells": {"Cs 5p": {"electrons_per_atom": 5.9, "centre_eV": -7.7, "lower_mark_eV": -8.2, "upper_mark_eV": -6.8}, "Co 3d": {"electrons_per_atom": 6.8, "centre_eV": -4.21, "lower_mark_eV": -5.1, "upper_mark_eV": -0.2}, "O 2p": {"electrons_per_atom": 5.0, "centre_eV": -2.55, "lower_mark_eV": -4.8, "upper_mark_eV": -0.5}}, "shares_within_0.3_eV_of_the_valence_band_top_percent": {"O 2p": 64, "Co 3d": 32, "the rest": 4}, "shares_within_0.3_eV_of_the_conduction_band_bottom_percent": {"Co 3d": 47, "O 2p": 46, "the rest": 7}, "shares_of_the_highest_filled_state_percent": {"O 2p": 67, "Co 3d": 30, "the rest": 3}, "shares_of_the_lowest_empty_state_percent": {"Co 3d": 48, "O 2p": 42, "the rest": 10}}, "structure": {"cell": {"a": 6.026, "b": 6.115, "c": 8.188, "beta": 92.47}, "sites": [["Cs", "2e", 0.1473, 0.25, 0.1814], ["Cs", "2e", 0.699, 0.25, 0.4935], ["Na", "2e", 0.629, 0.25, 0.9719], ["Co", "2e", 0.2091, 0.25, 0.7584], ["O", "2e", 0.1995, 0.25, 0.5535], ["O", "2e", 0.9492, 0.25, 0.8279], ["O", "4f", 0.3498, 0.0288, 0.8329]], "relaxed_in": "r²SCAN+U (U = 2.3 eV on Co)", "starting_structure": "a guess, made by putting other elements into another crystal's structure, and relaxing or resizing it with learned potentials"}, "ground_state": {"method": "r²SCAN+U", "program": "our DFT code", "energy_above_hull_meV_per_atom": 45, "magnetic_order": "none"}, "notes_on_the_results": {"notes": ["The highest energy at which Cs 5p holds most of the states is −7.10 eV, and the next band begins 1.90 eV above that."]}, "run_times": {"this_property": ["Our DFT code, r²SCAN+U single point with density of states (16 atoms, 48 k-points, 567-point k-mesh for the density of states): 39 s on 16 vCPUs (Intel Xeon)."]}}